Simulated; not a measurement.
{"formula": "TaFe2", "space_group": "P6_3/mmc", "property": "relaxed structure and ground state", "method": {"name": "PBE+D3", "program": "dft", "in_general": "The crystal is relaxed with density functional theory in a plane-wave PAW code, using PBE+D3, with spin. That is PBE, a GGA functional, with the D3(BJ) correction for dispersion forces. DFT starts from a learned potential's guess (PET-MAD or PET-OMat) where that lies near the starting structure, and from the starting structure too where the guess goes far. A few collinear magnetic orders are tried wherever a moment survives, and the relaxation keeps the starting symmetry unless such an order lowers it. All this is at 0 K, for perfectly ordered crystals, without zero-point energy, spin–orbit coupling or a Hubbard U."}, "structure": {"cell": {"a": 4.719, "c": 7.784}, "sites": [["Ta", "4f", "1/3", "2/3", 0.0662], ["Fe", "2a", 0, 0, 0], ["Fe", "6h", 0.8292, 0.6584, 0.25]], "relaxed_in": "PBE+D3", "starting_structure": "a calculated one from the Materials Project", "before_relaxation": {"space_group": "P6_3/mmc", "cell": {"a": 4.865, "c": 7.906}, "sites": [["Ta", "4f", "1/3", "2/3", 0.0577], ["Fe", "2a", 0, 0, 0], ["Fe", "6h", 0.8307, 0.6614, 0.25]]}}, "values": {"volume_Å3_per_atom": 12.51, "density_g_per_cm3": 12.95, "formation_energy_eV_per_atom": -0.247, "band_gap_eV": 0.0, "magnetic_order": "ferrimagnetic", "net_spin_moment_μB_per_formula_unit": 0.44, "largest_atomic_spin_moment_μB": 1.13}, "notes_on_the_results": {"notes": ["Relaxed TaFe₂: space group P6_3/mmc, 12 atoms in the primitive cell, 12.51 Å³ per atom, 12.95 g/cm³", "Neighbours: Ta has 12 Fe (6 at 2.76, 3 at 2.77 and 3 at 2.80 Å) and 4 Ta (1 at 2.86 and 3 at 2.91 Å). Fe1 has 6 Fe at 2.40 Å and 6 Ta at 2.77 Å [icosahedron]. Fe2 has 6 Fe (2 at 2.30, 2 at 2.40 and 2 at 2.42 Å) and 6 Ta (4 at 2.76 and 2 at 2.80 Å) [icosahedron].", "Formation energy: −0.247 eV per atom, from bcc Ta (space group Im-3m) and ferromagnetic bcc Fe (space group Im-3m).", "Magnetism: undecided, since the lowest states are too close to rank with confidence. One has opposed spins and no net moment, and the results here are for another, which is ferrimagnetic, with a net moment of 0.44 μB per formula unit (μ₀M = 0.136 T). Spins are parallel out to 2.30 Å, and opposed in all of the Fe1–Fe2 pairs at 2.40 Å and in none of the Fe2–Fe2 pairs at 2.42 Å. The moments within atomic spheres, whose radii are about 0.4 of each atom's shortest bond and so grow with it, are Ta −0.08, Fe1 −1.13, Fe2 0.75 μB.", "This is the lowest state found from 31 collinear starts. On the structure relaxed from parallel spins, rougher runs with fewer k-points give the states these energies in meV per Fe, by the share of pairs that are opposed: all of Fe2–Fe2 at 4.13 Å (1.2 μB on only 3/4 of the Fe), −8.7; half of Fe1–Fe2 at 2.39 Å and all of Fe2–Fe2 at 4.13 Å (0.7 to 1.3 μB on Fe), −8.6; this order (all of Fe1–Fe2 at 2.39 Å and none of Fe2–Fe2 at 4.13 Å), −6.3; parallel (0.7 to 1.3 μB on Fe), 0. With each relaxed and with the full k-points, this state lies 11.5 meV per Fe below parallel spins. The order that is lowest in the list ends 0.8 meV per Fe above this one. The list leaves out further states, from −4.4 up.", "Band gap (PBE+D3): none, so it is a metal. The density of states at the Fermi level, averaged over about 0.1 eV, is 0.93 per eV per atom. Its spin polarisation is 9%, in favour of the majority spin."]}, "run_times": {"this_calculation": ["PBE+D3 single point, 19 runs (12 atoms): from 5 s (75 k-points, spin-polarised) to 47 s (320 k-points, spin-polarised, light settings) on 4 vCPUs (AMD EPYC), summing to 6.9 min.", "PBE+D3 single point, 3 runs (24 atoms, spin-polarised): from 15 s (160 k-points, light settings) to 29 s (300 k-points) on 16 vCPUs, summing to 63 s.", "PBE+D3 relaxation, 7 runs (spin-polarised): from 8 s (12 atoms, 320 k-points, 6 steps) to 47 s (24 atoms, 128 k-points, 6 steps) on 16 vCPUs, summing to 2.2 min.", "PBE+D3 relaxation (12 atoms, 320 k-points, 7 steps): 9 s on 4 vCPUs (AMD EPYC).", "PBE+D3 single point, 5 runs (12 atoms, 320 k-points, spin-polarised, light settings): 47 s to 3.5 min each on 4 vCPUs (AMD EPYC), summing to 11 min.", "PBE+D3 single point, 15 runs (spin-polarised, light settings): from 33 s (12 atoms, 320 k-points) to 7.9 min (24 atoms, 160 k-points) on 16 vCPUs, summing to 44 min.", "PBE+D3 single point (12 atoms, 320 k-points, spin-polarised, light settings): 2.1 min on 32 vCPUs (AMD EPYC).", "PBE+D3 single point, with its SCF unconverged (12 atoms, 320 k-points, spin-polarised, light settings): 6.5 min on 4 vCPUs (AMD EPYC).", "PBE+D3 single point with band energies (12 atoms, 847 k-points, bands at 138 k-points, spin-polarised): 14 s on 16 vCPUs (AMD EPYC).", "s-dftd3, D3 dispersion energies at several volumes (12 atoms): 1 s on 4 vCPUs (Intel Xeon).", "Together these used 15 vCPU-hours."]}}